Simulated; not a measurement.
{"material": "Ta(110) on Pt₂Si(101) (ThH₂ structure)", "family": "metal films on ceramics with which they would react", "design": {"metal": "Ta(110)", "substrate": "Pt2Si(101)"}, "interface": "Ta(110) on Pt₂Si(101) (ThH₂ structure)", "metal_structure": "bcc", "model": "A clean film on a clean face, at 0 K. It is strained to a common cell with at least six of its atoms to a layer, and never to a smaller one or a multiple of that, even where the two lattices match, so it usually meets the face at many different sites. The work of adhesion is the work to part them, or twice the metal's surface energy if that is less. The contact angle follows from it by the Young–Dupré equation.", "method": "r²SCAN+rVV10 with PAW at 450 eV, in the DFT code. The learned potential PET-MAD searched for the face's reconstruction and the film's placing, and DFT relaxed the lowest that it found, with the ceramic's lower half held and the film's outer layers rigid. There is no dipole correction. Each material's crystal and surface energy, and an insulator's band edges, were calculated once beforehand, and aren't among this design's timed runs.", "check_against_measurements": {"summary": "This method failed its check. On 45 pairs that would react, changes in the work of adhesion were 1.3 J/m² from those of liquid drops, mostly read at second hand, where 0.45 was allowed and predicting none gives 0.94. Under half of the large changes had the right sign. The drops' works were divided by 0.78, for temperature. A real drop lies on the products of its reaction, while this film lies on the unreacted crystal. The angle was not scored, and the height and any barrier are unchecked.", "properties": {}}, "work_of_adhesion_J_per_m2": 4.08, "work_to_part_J_per_m2": 4.08, "work_to_part_before_sides_relax_J_per_m2": 4.4, "work_to_part_by_PET_MAD_J_per_m2": 3.48, "given_back_as_sides_relax_J_per_m2": {"film": 0.18, "ceramic": 0.13}, "contact_angle_degrees": 65, "metal_surface_energy_J_per_m2": 2.86, "ceramic_surface_energy_mean_of_both_faces_J_per_m2": 1.71, "first_layer_above_highest_ceramic_atom_angstrom": 2.14, "first_layer_to_nearest_ceramic_atom": {"Ta–Pt": {"least_angstrom": 2.53, "mean_angstrom": 2.72, "film_atoms": 11, "film_atoms_near_the_least": 9, "near_means_within_angstrom": 0.35}, "Ta–Si": {"least_angstrom": 2.8, "mean_angstrom": 3.07, "film_atoms": 11, "film_atoms_near_the_least": 7, "near_means_within_angstrom": 0.35}}, "in_the_top_angstrom_of_a_cell_of_the_bare_face": "1 Pt and 1 Si", "area_angstrom2": 84.0, "film_principal_strains": [0.0147, -0.0195], "angle_as_laid_between_film_shortest_in_plane_bond_and_face_shortest_repeat_degrees": 42.1, "k_mesh": [4, 2, 1], "crystals": ["Pt₂Si is indexed in I4/mmm, with a = 3.935 Å, c = 5.933 Å, as DFT relaxed it. It started from the Crystallography Open Database's entry 1539010, which PET-MAD relaxed first."], "structure_relaxed_by_PET_MAD": {"cell_angstrom": [[-6.231, 3.444, 0.0], [-5.71, -10.331, 0.0], [0.0, 0.0, 28.165]], "elements": ["Pt", "Pt", "Pt", "Pt", "Pt", "Pt", "Si", "Si", "Si", "Si", "Si", "Si", "Pt", "Pt", "Pt", "Pt", "Pt", "Pt", "Pt", "Pt", "Pt", "Pt", "Pt", "Pt", "Si", "Si", "Si", "Si", "Si", "Si", "Pt", "Pt", "Pt", "Pt", "Pt", "Pt", "Pt", "Pt", "Pt", "Pt", "Pt", "Pt", "Si", "Si", "Si", "Si", "Si", "Si", "Pt", "Pt", "Pt", "Pt", "Pt", "Pt", "Ta", "Ta", "Ta", "Ta", "Ta", "Ta", "Ta", "Ta", "Ta", "Ta", "Ta", "Ta", "Ta", "Ta", "Ta", "Ta", "Ta", "Ta", "Ta", "Ta", "Ta", "Ta", "Ta", "Ta", "Ta", "Ta", "Ta", "Ta", "Ta", "Ta", "Ta", "Ta", "Ta", "Ta", "Ta", "Ta", "Ta", "Ta", "Ta", "Ta", "Ta", "Ta", "Ta", "Ta"], "positions_angstrom": [[-4.472, -4.274, 5.5], [-8.539, -4.274, 5.5], [-2.569, -0.83, 5.5], [-6.636, -0.83, 5.5], [-6.375, -7.718, 5.5], [-4.732, 2.613, 5.5], [-6.475, -5.414, 6.004], [-10.542, -5.414, 6.004], [-4.572, -1.97, 6.004], [-8.638, -1.97, 6.004], [-2.668, 1.473, 6.004], [-6.735, 1.473, 6.004], [-4.374, -6.575, 6.941], [-8.441, -6.575, 6.941], [-2.471, -3.131, 6.941], [-6.538, -3.131, 6.941], [-0.567, 0.312, 6.941], [-4.634, 0.312, 6.941], [-6.407, -5.451, 8.523], [-10.474, -5.451, 8.523], [-4.504, -2.007, 8.523], [-8.571, -2.007, 8.523], [-2.601, 1.436, 8.523], [-6.668, 1.436, 8.523], [-4.328, -6.599, 9.353], [-8.394, -6.599, 9.353], [-2.424, -3.156, 9.353], [-6.491, -3.156, 9.353], [-0.521, 0.288, 9.353], [-4.588, 0.288, 9.353], [-4.415, -4.291, 10.178], [-8.512, -4.299, 10.154], [-2.497, -0.853, 10.196], [-6.595, -0.854, 10.175], [-6.338, -7.743, 10.214], [-4.702, 2.585, 10.215], [-4.35, -6.553, 11.782], [-8.418, -6.602, 11.782], [-2.412, -3.15, 11.789], [-6.478, -3.189, 11.73], [-0.502, 0.305, 11.844], [-4.551, 0.228, 11.762], [-4.376, -4.344, 12.759], [-8.491, -4.275, 12.591], [-2.493, -0.904, 12.744], [-6.538, -0.905, 12.629], [-6.335, -7.735, 12.846], [-4.688, 2.647, 12.752], [-6.497, -5.387, 13.417], [-10.441, -5.31, 13.457], [-4.549, -2.087, 13.452], [-8.51, -1.995, 13.413], [-2.674, 1.414, 13.381], [-6.598, 1.375, 13.4], [-10.062, -8.959, 15.586], [-12.828, -8.583, 15.846], [-12.197, -11.375, 15.486], [-15.553, -8.162, 15.724], [-14.951, -11.037, 15.612], [-14.228, -14.071, 15.51], [-17.664, -10.743, 15.516], [-16.996, -13.66, 15.488], [-16.365, -16.6, 15.812], [-19.788, -13.466, 15.486], [-13.405, -5.81, 15.693], [-8.893, -7.701, 17.928], [-11.707, -7.384, 18.065], [-11.097, -10.209, 17.939], [-14.519, -7.049, 18.016], [-13.901, -9.909, 18.0], [-13.199, -12.71, 17.858], [-16.67, -9.583, 17.918], [-15.975, -12.404, 17.874], [-15.252, -15.197, 17.924], [-18.735, -12.092, 17.855], [-18.038, -14.879, 17.932], [-9.998, -8.954, 20.335], [-12.782, -8.641, 20.335], [-12.121, -11.458, 20.335], [-15.567, -8.328, 20.335], [-14.906, -11.145, 20.335], [-14.245, -13.963, 20.335], [-17.691, -10.832, 20.335], [-17.03, -13.65, 20.335], [-16.368, -16.467, 20.335], [-19.814, -13.337, 20.335], [-13.444, -5.823, 20.335], [-8.936, -7.702, 22.665], [-11.72, -7.389, 22.665], [-11.059, -10.206, 22.665], [-14.505, -7.076, 22.665], [-13.844, -9.893, 22.665], [-13.183, -12.711, 22.665], [-16.629, -9.58, 22.665], [-15.968, -12.398, 22.665], [-15.307, -15.215, 22.665], [-18.752, -12.085, 22.665], [-18.091, -14.902, 22.665]]}, "structure_relaxed_by_DFT": {"cell_angstrom": [[-6.231, 3.444, 0.0], [-5.71, -10.331, 0.0], [0.0, 0.0, 28.165]], "elements": ["Pt", "Pt", "Pt", "Pt", "Pt", "Pt", "Si", "Si", "Si", "Si", "Si", "Si", "Pt", "Pt", "Pt", "Pt", "Pt", "Pt", "Pt", "Pt", "Pt", "Pt", "Pt", "Pt", "Si", "Si", "Si", "Si", "Si", "Si", "Pt", "Pt", "Pt", "Pt", "Pt", "Pt", "Pt", "Pt", "Pt", "Pt", "Pt", "Pt", "Si", "Si", "Si", "Si", "Si", "Si", "Pt", "Pt", "Pt", "Pt", "Pt", "Pt", "Ta", "Ta", "Ta", "Ta", "Ta", "Ta", "Ta", "Ta", "Ta", "Ta", "Ta", "Ta", "Ta", "Ta", "Ta", "Ta", "Ta", "Ta", "Ta", "Ta", "Ta", "Ta", "Ta", "Ta", "Ta", "Ta", "Ta", "Ta", "Ta", "Ta", "Ta", "Ta", "Ta", "Ta", "Ta", "Ta", "Ta", "Ta", "Ta", "Ta", "Ta", "Ta", "Ta", "Ta"], "positions_angstrom": [[-4.472, -4.274, 5.5], [-8.539, -4.274, 5.5], [-2.569, -0.83, 5.5], [-6.636, -0.83, 5.5], [-6.375, -7.718, 5.5], [-4.732, 2.613, 5.5], [-6.475, -5.414, 6.004], [-10.542, -5.414, 6.004], [-4.572, -1.97, 6.004], [-8.638, -1.97, 6.004], [-2.668, 1.473, 6.004], [-6.735, 1.473, 6.004], [-4.374, -6.575, 6.941], [-8.441, -6.575, 6.941], [-2.471, -3.131, 6.941], [-6.538, -3.131, 6.941], [-0.567, 0.312, 6.941], [-4.634, 0.312, 6.941], [-6.407, -5.451, 8.523], [-10.474, -5.451, 8.523], [-4.504, -2.007, 8.523], [-8.571, -2.007, 8.523], [-2.601, 1.436, 8.523], [-6.668, 1.436, 8.523], [-4.328, -6.599, 9.353], [-8.394, -6.599, 9.353], [-2.424, -3.156, 9.353], [-6.491, -3.156, 9.353], [-0.521, 0.288, 9.353], [-4.588, 0.288, 9.353], [-4.406, -4.293, 10.185], [-8.504, -4.293, 10.139], [-2.481, -0.862, 10.196], [-6.585, -0.858, 10.156], [-6.331, -7.744, 10.221], [-4.688, 2.574, 10.211], [-4.334, -6.556, 11.766], [-8.407, -6.584, 11.754], [-2.401, -3.166, 11.776], [-6.449, -3.191, 11.719], [-0.474, 0.298, 11.815], [-4.521, 0.212, 11.741], [-4.336, -4.384, 12.851], [-8.46, -4.286, 12.579], [-2.422, -0.921, 12.831], [-6.51, -0.91, 12.606], [-6.306, -7.741, 12.893], [-4.646, 2.663, 12.804], [-6.466, -5.397, 13.342], [-10.412, -5.314, 13.396], [-4.504, -2.082, 13.361], [-8.464, -2.034, 13.348], [-2.639, 1.427, 13.266], [-6.543, 1.36, 13.296], [-10.059, -8.975, 15.485], [-12.859, -8.628, 15.725], [-12.191, -11.372, 15.404], [-15.57, -8.166, 15.641], [-14.983, -11.027, 15.528], [-14.199, -14.091, 15.466], [-17.679, -10.752, 15.447], [-16.987, -13.702, 15.442], [-16.329, -16.642, 15.724], [-19.781, -13.503, 15.407], [-13.372, -5.857, 15.569], [-8.893, -7.734, 17.847], [-11.708, -7.416, 17.952], [-11.101, -10.221, 17.859], [-14.507, -7.055, 17.917], [-13.903, -9.907, 17.91], [-13.2, -12.722, 17.79], [-16.67, -9.592, 17.838], [-15.97, -12.415, 17.781], [-15.252, -15.228, 17.847], [-18.734, -12.115, 17.778], [-18.028, -14.915, 17.845], [-9.994, -8.968, 20.172], [-12.778, -8.655, 20.172], [-12.117, -11.473, 20.172], [-15.563, -8.342, 20.172], [-14.902, -11.16, 20.172], [-14.241, -13.977, 20.172], [-17.687, -10.847, 20.172], [-17.026, -13.664, 20.172], [-16.364, -16.482, 20.172], [-19.81, -13.351, 20.172], [-13.44, -5.838, 20.172], [-8.932, -7.716, 22.502], [-11.717, -7.403, 22.502], [-11.055, -10.22, 22.502], [-14.501, -7.09, 22.502], [-13.84, -9.908, 22.502], [-13.179, -12.725, 22.502], [-16.625, -9.594, 22.502], [-15.964, -12.412, 22.502], [-15.303, -15.229, 22.502], [-18.749, -12.099, 22.502], [-18.088, -14.916, 22.502]]}, "notes_on_the_results": {"warnings": ["The ceramic itself would cleave for less than the work of adhesion, at 3.42 J/m².", "By PET-MAD's energies of known phases, these two would react, by 0.33 eV an atom. This is their contact before any new phase has grown."]}, "run_times": ["search of a film's placings with PET-MAD (98 atoms): 55 s on 16 vCPUs (AMD EPYC).", "r²SCAN+rVV10 relaxation of a slab, 5 runs (44 to 98 atoms): 24 to 179 s each on 16 vCPUs (AMD EPYC, Intel Xeon)."]}